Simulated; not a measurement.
{"formula": "LiSrAlSb2", "space_group": "P3m1", "property": "band gap", "method": {"name": "HSE06, without phonons or spin–orbit coupling, but for the values that name the coupling", "program": "dft", "known_error": "In our tests on 27 semiconductors to which it gave under 1 eV, HSE06 missed the measured gap by 0.2 eV on average."}, "notes": ["The change that spin–orbit coupling makes to the gap is from HSE06 made self-consistent with it.", "The gap with the coupling is the one to compare with measurement.", "In our tests on 16 gaps under 4 eV, HSE06 with the coupling was 0.2 eV narrower than measured on average, and it can be 1 eV narrower in an ionic crystal.", "The remaining notes are on the crystal's structure and ground state.", "The ground state's two gaps alone don't show whether spin–orbit coupling has inverted the bands."], "caution": "Some of these results are doubtful; see the notes after them.", "values": {"band_gap_eV": 0.44, "gap_type": "direct", "valence_top_at": "Γ", "conduction_bottom_at": "Γ", "least_direct_gap_eV": 0.44, "band_gap_with_spin_orbit_eV": 0.22, "least_direct_gap_with_spin_orbit_eV": 0.22}, "structure": {"cell": {"a": 4.538, "c": 7.779}, "sites": [["Li", "1a", 0, 0, 0], ["Sr", "1b", "1/3", "2/3", 0.3409], ["Al", "1c", "2/3", "1/3", 0.7644], ["Sb", "1a", 0, 0, 0.6301], ["Sb", "1c", "2/3", "1/3", 0.0984]], "relaxed_in": "r²SCAN+rVV10", "starting_structure": "a calculated one from the Materials Project"}, "ground_state": {"method": "r²SCAN+rVV10", "program": "dft", "energy_above_hull_meV_per_atom": 41, "band_gap_eV": 0.28, "band_gap_with_spin_orbit_eV": 0.08, "magnetic_order": "none"}, "notes_on_the_results": {"notes": ["In so narrow a gap the coupling may have inverted the bands, which this calculation doesn't check.", "The remaining notes are on the crystal's structure and ground state.", "The crystal lies 41 meV per atom above another structure of this formula, one from our own calculations in space group P2/m."]}, "run_times": {"this_property": ["HSE06 single point with band energies, 2 runs (5 atoms, 144 k-points): 20 s (bands at 1 k-point) and 22 s (bands at 4 k-points) on 16 vCPUs (Intel Xeon).", "HSE06+SOC single point (5 atoms, 144 k-points): 58 s on 16 vCPUs (Intel Xeon).", "HSE06+SOC single point with band energies, 2 runs (5 atoms, 144 k-points, bands at 4 k-points): 3.6 to 4.8 min each on 16 vCPUs (Intel Xeon).", "Together these used 2.7 vCPU-hours."]}}